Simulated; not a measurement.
{"formula": "C3H7MgNO7", "space_group": "P2_12_12_1", "property": "Bader charges", "method": {"name": "r²SCAN+rVV10, with Bader's analysis of the density", "program": "our DFT code", "known_error": "In our tests on over 100 crystals, our DFT code's and VASP's mean charges of an element differed by 0.01 e in the median, and by about 0.3 e at most, in perchlorates, where our DFT code's match a calculation with all the electrons."}, "notes": ["Sites are numbered by element in the order of the structure's list, and are given only where an element's atoms differ by 0.05 e or more.", "A Bader charge is not an oxidation state: in a salt it's usually smaller, and in an alloy it also counts how the atoms share the space.", "Our own script averages the atoms' charges, and gives any maximum of the density on a bond between two like atoms of a non-metal or metalloid to those atoms.", "The remaining notes are on the crystal's structure and ground state.", "The gap in r²SCAN+rVV10 is typically 20 to 30% too narrow, by our tests."], "values": {"mean_charges_e": {"N": -0.64, "H": 0.35, "Mg": 1.78, "C": 1.72, "O": -1.25}, "charges_of_unlike_sites_e": {"H1": 0.09, "H2": 0.52, "H3": 0.54, "H4": 0.5, "H5": 0.06, "H6": 0.64, "H7": 0.08, "O1": -1.33, "O2": -0.77, "O3": -1.32, "O4": -1.33, "O5": -1.33, "O6": -1.32, "O7": -1.33}, "mean_basin_volumes_Å3": {"N": 12.1, "H": 4.0, "Mg": 4.6, "C": 6.3, "O": 16.3}}, "structure": {"cell": {"a": 7.619, "b": 7.771, "c": 12.512}, "sites": [["N", "4a", 0.0038, 0.1354, 0.2307], ["H", "4a", 0.0399, 0.1463, 0.7091], ["H", "4a", 0.0585, 0.6075, 0.3411], ["H", "4a", 0.0891, 0.6702, 0.2114], ["H", "4a", 0.0935, 0.234, 0.2188], ["H", "4a", 0.0729, 0.3275, 0.0338], ["H", "4a", 0.2106, 0.0311, 0.2891], ["H", "4a", 0.214, 0.1646, 0.4819], ["Mg", "4a", 0.066, 0.4921, 0.5864], ["C", "4a", 0.0807, 0.7155, 0.7689], ["C", "4a", 0.1885, 0.7935, 0.0416], ["C", "4a", 0.1696, 0.2915, 0.9717], ["O", "4a", 0.0376, 0.8553, 0.0387], ["O", "4a", 0.092, 0.9878, 0.2685], ["O", "4a", 0.1017, 0.8633, 0.8085], ["O", "4a", 0.1342, 0.1687, 0.9112], ["O", "4a", 0.1918, 0.6205, 0.4667], ["O", "4a", 0.1871, 0.6436, 0.7065], ["O", "4a", 0.2386, 0.6833, 0.1095]], "relaxed_in": "r²SCAN+rVV10", "starting_structure": "a measured one from the Crystallography Open Database"}, "ground_state": {"method": "r²SCAN+rVV10", "program": "our DFT code", "energy_above_hull_meV_per_atom": 219, "magnetic_order": "none"}, "notes_on_the_results": {"notes": ["The basins leave out 4% of the cell, where the density is under 0.001 electrons per bohr³."]}, "run_times": {"this_property": ["Our DFT code, r²SCAN+rVV10 single point with Bader charges (76 atoms, 75 k-points): 23 s on 16 vCPUs (AMD EPYC)."]}}